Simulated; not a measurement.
{"film": "organosilicate glass (SiCOH) with one methyl group to three Si", "guest": "Ba", "method": "Plane-wave PAW DFT in our DFT code, at Γ, in fixed periodic cells with one added atom of the guest. Many starts were proposed by a learned potential, and r²SCAN found every structure here, with a cutoff of 330 eV, coarse grids and a held total spin. Energies are single points at those structures, with a free spin and the program's search for lower electronic states, in r²SCAN, r²SCAN+rVV10 and PBEsol at 570 eV, and in HSE06 and DD-PBE0 at 510 eV. (The cutoffs are smooth, and the program's warnings quote their upper ends, 10% higher.) Another method may prefer another site, spin or path than r²SCAN's. DD-PBE0 is PBE0 with 1/ε∞ of exact exchange, here 0.48. A full shell with a wide gap was tested for a magnetic state only in r²SCAN. There is no spin–orbit coupling, and no thermal or zero-point term. A cell's highest filled and lowest empty Kohn–Sham levels are given where they lie at the guest, shifted for its images, which can put them outside the gap.", "cells": "The film is modelled by 5 periodic cells, with no surface, which were chosen from 12 for a low energy and a wide gap. Each was built from chosen groups, with no dangling bond, by Wooten, Winer and Weaire's bond switching on our own rough springs, at a chosen 1.72 g/cm³, so its chemistry is assumed, and a deposited film has more defects. The learned potential PET-MAD-S 1.6 then relaxed each, with or without a brief anneal, and kept whichever of 60 or more local disturbances lowered it, and r²SCAN+rVV10 relaxed it to zero stress. This record uses 3 of them.", "check_against_measurements": "We found no measured energy of solution or charge level to check these against. Ten ions' bonds in silica, two silicate glasses and As₂Se₃ were a mean of 3.7% from those in X-ray absorption, and mostly too long, which missed our mark of 3%. The measured ions have compensating charges nearby, which these lack, and six are in a glass of another composition.", "known_errors": "Cells scatter by a median 0.14 eV, and in 10 trials another seed's first search moved the stablest energy by a mean of 0.15 eV (each about 6% of a typical one), and at worst by 0.65 eV. In cells four times as large, 9 energies at charge +1 moved by a mean of 0.02 eV (about 1%), 16 at +2 by 0.10 eV (2%), and 10 at higher charges by 0.25 eV (5%), and at worst by 0.53 eV. About a tenth of charged sites have a potential that is centred away from the guest, and can be further off. VASP's r²SCAN, at the same structures, differed from 21 energies of solution by a mean of 0.04 eV (1.5%). A search twice as hard found a site over 0.1 eV lower for 16 of 81 charges, and ended that much higher for 3. Real films have rarer and deeper sites, and other defects, than a few small cells do, and their density may differ.", "film_alone": {"atoms_in_a_cell": {"Si": 30, "C": 10, "O": 55, "H": 30}, "density_g_per_cm3": 1.79, "r²SCAN_permittivity_at_Γ_as_a_median_of_three_cells": {"static": 3.27, "optical": 2.07}, "gap_at_Γ_eV": {"r²SCAN": 6.36, "r²SCAN+rVV10": 6.22, "PBEsol": 5.68, "HSE06": 7.25, "DD-PBE0": 10.12}}, "definitions": "An energy of solution is that of moving one atom from its own crystal (bcc Ba, relaxed in each semilocal method on a dense mesh), or from the vacuum, to the lowest site found in a cell. Any electrons go to or from the middle of that method's gap. A real contact sets another Fermi level, and each eV higher adds the charge × 1 eV, so a negative energy needn't mean that the metal dissolves. A charge is the whole cell's, and needn't be the guest's oxidation state. Its images are corrected by Kumagai and Oba's scheme. Charges from 0 to +2 were tried. A learned potential relaxed over 100 starts in a cell, in its voids and its bonds, and at each charge r²SCAN relaxed the lowest few and some others. The guest replaces no atom, so a slow reaction with the film could end lower. A charge has values only if r²SCAN leaves no loose electron, hole or spin in the film in at least half of the cells, though the film's own bonds may take up or give a pair of electrons. A level under 0 or over the gap lies in a band. Two of the film's atoms count as bonded up to 0.33 Å over their covalent radii's sum, unless both are Si, Ge, B or P and they share two or more N, O or C neighbours. A bond is listed as broken or made only if their distance also changes by over 0.5 Å, and a metal's contacts with metals, Si or Ge aren't listed.", "stablest_charge_at_mid-gap": {"r²SCAN": "+2", "r²SCAN+rVV10": "+2", "PBEsol": "+2", "HSE06": "+2", "DD-PBE0": "+2"}, "its_mean_energy_of_solution_eV": {"from_its_crystal": {"r²SCAN": -1.81, "r²SCAN+rVV10": -2.12, "PBEsol": -1.58}, "from_the_free_atom": {"r²SCAN": -3.82, "r²SCAN+rVV10": -4.32, "PBEsol": -3.7, "HSE06": -3.87, "DD-PBE0": -4.64}}, "references'_moments_μB": {"an_atom_of_its_crystal": {"r²SCAN": 0.0, "r²SCAN+rVV10": 0.1, "PBEsol": 0.0}}, "mean_charge_levels_over_the_valence_edge_eV": {"r²SCAN": {"+2/0": 3.84}, "r²SCAN+rVV10": {"+2/0": 3.83}, "PBEsol": {"+2/0": 3.42}, "HSE06": {"+2/0": 4.55}, "DD-PBE0": {"+2/0": 6.46}}, "methods_agree_on": {"the_stablest_charge": true, "the_sign_from_its_crystal": true, "the_sign_from_the_free_atom": true}, "by_charge": {"0": {"mean_from_its_crystal_eV": {"r²SCAN": -0.5, "r²SCAN+rVV10": -0.67, "PBEsol": -0.43}, "mean_from_the_free_atom_eV": {"r²SCAN": -2.51, "r²SCAN+rVV10": -2.87, "PBEsol": -2.55, "HSE06": -2.01, "DD-PBE0": -1.83}, "r²SCAN_lowest_sites": {"cell 1": {"from_its_crystal_eV": -0.37, "film's_bonds_changed": {"broken": {"Si–O": 1}}, "neighbours_Å": "O 2.38, O 2.63, O 2.81, H 2.91, O 2.97, O 3.00, O 3.07, O 3.09, O 3.15, O 3.21", "guest's_Bader_charge_e": 1.67, "cell's_moment_μB": 0, "highest_filled_level": {"over_the_film's_valence_edge_eV": 3.76, "share_on_the_guest": 0.0}, "atoms_within_3.6_Å_of_the_guest_xyz": "O 0.88 2.20 0.23; O 1.54 -1.93 -0.91; O 2.20 -0.99 1.44; H -0.34 -2.64 1.19; O -1.67 1.88 -1.58; O -2.46 -1.03 1.37; O -2.03 2.10 0.95; O -0.32 0.37 -3.05; O -1.14 0.64 2.86; O -2.73 -1.22 -1.15; Si 2.22 -2.58 0.61; C 0.57 -3.24 1.32"}, "cell 2": {"from_its_crystal_eV": -0.68, "film's_bonds_changed": {"broken": {"Si–O": 1}}, "neighbours_Å": "O 2.36, O 2.73, O 2.75, O 2.84, O 3.20, O 3.24", "guest's_Bader_charge_e": 1.68, "cell's_moment_μB": 0, "highest_filled_level": {"over_the_film's_valence_edge_eV": 2.82, "share_on_the_guest": 0.01}, "atoms_within_3.6_Å_of_the_guest_xyz": "O -1.81 -1.26 0.84; O -0.19 2.14 1.69; O 0.36 2.60 -0.80; O -1.99 2.02 -0.12; H 0.83 -2.99 0.75; O 1.95 -1.67 -1.91; O 0.68 0.15 -3.16; Si -0.81 3.19 0.40; O 3.30 -1.32 0.28"}, "cell 3": {"from_its_crystal_eV": -0.44, "film's_bonds_changed": {"broken": {"Si–O": 1}}, "neighbours_Å": "O 2.38, O 2.63, O 2.76, O 2.91, O 3.08, O 3.15, O 3.17, O 3.26", "guest's_Bader_charge_e": 1.67, "cell's_moment_μB": 0, "highest_filled_level": {"over_the_film's_valence_edge_eV": 3.58, "share_on_the_guest": 0.01}, "atoms_within_3.6_Å_of_the_guest_xyz": "O 2.02 0.12 -1.24; O -1.93 1.74 0.42; O 0.35 2.50 1.12; O 0.08 -2.08 2.04; O -1.27 -1.73 -2.21; O -0.64 0.68 -3.01; O -0.76 -3.08 -0.12; O -1.08 0.00 3.08; H -3.21 -1.07 0.31; H 2.36 0.71 2.51"}}}, "+1": {"mean_from_its_crystal_eV": {"r²SCAN": -0.76, "r²SCAN+rVV10": -1.02, "PBEsol": -0.54}, "mean_from_the_free_atom_eV": {"r²SCAN": -2.77, "r²SCAN+rVV10": -3.22, "PBEsol": -2.66, "HSE06": -2.46, "DD-PBE0": -2.76}, "r²SCAN_lowest_sites": {"cell 1": {"from_its_crystal_eV": -0.81, "charge_correction_in_that_eV": 0.59, "film's_bonds_changed": "none", "neighbours_Å": "O 2.81, O 2.85, O 2.98, O 3.01, O 3.29", "guest's_Bader_charge_e": 1.2, "cell's_moment_μB": 1.0, "guest's_Hirshfeld_moment_μB": 0.54, "atoms_within_3.6_Å_of_the_guest_xyz": "O 2.00 -0.59 -1.89; O 0.86 2.70 0.30; O 0.38 -2.19 1.99; O -1.59 -2.53 0.39; O 1.86 1.93 -1.91; H -1.46 1.87 2.33; H -2.80 -0.74 -1.77; H -2.01 2.77 0.89"}, "cell 2": {"from_its_crystal_eV": -0.64, "charge_correction_in_that_eV": 0.55, "film's_bonds_changed": "none", "neighbours_Å": "O 2.74, O 2.78, O 2.80, O 2.87, O 2.91, O 2.92, O 2.92, O 2.99", "guest's_Bader_charge_e": 1.53, "cell's_moment_μB": 1.0, "guest's_Hirshfeld_moment_μB": 0.26, "atoms_within_3.6_Å_of_the_guest_xyz": "O 1.16 1.36 2.08; O 0.41 -0.29 -2.73; O 1.72 1.75 -1.35; O -1.83 0.81 -2.05; O 1.01 -2.26 1.53; O -1.51 -1.85 1.69; O -1.26 0.60 2.57; O -0.60 2.78 -0.92; Si 1.94 0.37 -2.39; H -0.53 -3.00 -1.02; Si -0.43 -3.07 1.47; Si -2.31 -0.67 2.48; Si -1.07 0.04 -3.31; Si 0.02 1.32 3.29; Si 0.93 3.17 -1.39; Si -1.93 2.44 -1.80"}, "cell 3": {"from_its_crystal_eV": -0.83, "charge_correction_in_that_eV": 0.51, "film's_bonds_changed": {"broken": {"Si–O": 1}}, "neighbours_Å": "O 2.33, O 2.73, O 2.83, O 2.94, O 3.08, O 3.08, O 3.17, O 3.24", "guest's_Bader_charge_e": 1.67, "cell's_moment_μB": 1.0, "guest's_Hirshfeld_moment_μB": 0.01, "highest_filled_level": {"over_the_film's_valence_edge_eV": 1.21, "share_on_the_guest": 0.0}, "lowest_empty_level": {"over_the_film's_valence_edge_eV": 3.99, "share_on_the_guest": 0.01}, "atoms_within_3.6_Å_of_the_guest_xyz": "O 2.05 0.35 -1.05; O -1.84 1.92 0.60; O 0.18 -1.97 2.03; O -1.11 -1.63 -2.18; O -0.63 -3.01 -0.12; O -0.56 0.80 -2.92; O 0.40 2.90 1.22; O -1.04 0.07 3.07; H -3.18 -0.87 0.39; H 2.42 0.84 2.22; H -3.43 0.21 -1.01"}}}, "+2": {"mean_from_its_crystal_eV": {"r²SCAN": -1.81, "r²SCAN+rVV10": -2.12, "PBEsol": -1.58}, "mean_from_the_free_atom_eV": {"r²SCAN": -3.82, "r²SCAN+rVV10": -4.32, "PBEsol": -3.7, "HSE06": -3.87, "DD-PBE0": -4.64}, "r²SCAN_lowest_sites": {"cell 1": {"from_its_crystal_eV": -1.68, "charge_correction_in_that_eV": 2.15, "film's_bonds_changed": "none", "neighbours_Å": "O 2.71, O 2.75, O 2.86, O 2.98, O 3.11, O 3.36", "guest's_Bader_charge_e": 1.76, "cell's_moment_μB": 0, "atoms_within_3.6_Å_of_the_guest_xyz": "O 1.76 -0.28 -2.03; O 0.18 -1.81 2.06; O -1.81 -2.15 0.54; O 0.54 2.92 0.31; O 2.75 -1.46 -0.01; H -2.03 -1.22 -2.26; H -3.06 -0.10 -1.30; O 1.59 2.24 -1.93; Si 2.41 -1.71 -1.59; O 1.15 -2.71 -1.67; Si -1.20 -2.76 1.95"}, "cell 2": {"from_its_crystal_eV": -1.94, "charge_correction_in_that_eV": 1.93, "film's_bonds_changed": "none", "neighbours_Å": "O 2.68, O 2.77, O 2.82, O 2.83, O 2.83, O 2.84, O 2.84, O 3.01", "guest's_Bader_charge_e": 1.7, "cell's_moment_μB": 0, "atoms_within_3.6_Å_of_the_guest_xyz": "O 1.22 1.36 1.96; O -1.19 0.61 2.43; O 0.55 -0.27 -2.75; O 1.08 -2.23 1.36; O 1.75 1.66 -1.49; O -1.72 0.78 -2.12; O -1.43 -1.84 1.64; O -0.53 2.78 -1.02; H -0.59 -2.94 -1.13; Si 2.00 0.51 -2.65; Si -2.25 -0.66 2.41; Si -0.36 -3.06 1.36; Si 0.08 1.33 3.18; Si -0.95 0.03 -3.37"}, "cell 3": {"from_its_crystal_eV": -1.79, "charge_correction_in_that_eV": 2.0, "film's_bonds_changed": "none", "neighbours_Å": "O 2.68, O 2.81, O 2.81, H 2.83, O 2.86, O 2.90, H 2.96, O 3.01", "guest's_Bader_charge_e": 1.71, "cell's_moment_μB": 0, "atoms_within_3.6_Å_of_the_guest_xyz": "O 1.20 -0.49 2.35; O -1.16 -2.49 -0.58; O 2.22 -1.18 -1.27; H -0.24 1.83 -2.14; O -2.77 -0.56 -0.42; O -2.06 0.02 2.05; H -1.83 1.94 -1.30; O -0.14 2.76 1.19; C -0.92 2.48 -1.59; H -1.22 -0.38 -3.01; Si -2.46 -1.85 -1.41; O 3.31 -0.13 0.83; Si 2.62 0.35 2.20; O 2.15 1.87 1.98; Si -3.37 0.00 1.01; Si -0.10 3.52 -0.28"}}}}, "run_times": ["the guest's starting places, by geometry alone, 3 runs: 15 to 19 s each on 4 vCPUs (AMD EPYC 9755).", "relaxations with a learned potential, and not DFT, 18 runs (126 atoms): 4 to 34 s each on one shared H100.", "relaxations at each charge, in r²SCAN at the searches' cutoff, in our DFT code, 3 runs (126 atoms): 64 to 67 s each on one H100.", "single points in r²SCAN, then r²SCAN+rVV10, then PBEsol, with the search for lower states, in our DFT code, 12 runs (125 to 126 atoms): 50 to 376 s each on 8 vCPUs (AMD EPYC, AMD EPYC 9755, Intel Xeon).", "single points in HSE06, then DD-PBE0, with the search for lower states, in our DFT code, 3 runs (125 atoms): 14 to 23 s each on one H200.", "single points in HSE06, then DD-PBE0, with the search for lower states, in our DFT code, 9 runs (126 atoms): 15 to 45 s each on one H100.", "relaxations of the film with the guest taken out, in r²SCAN at the searches' cutoff, in our DFT code, 3 runs (125 atoms): 326 to 505 s each on 4 vCPUs (AMD EPYC 9755).", "relaxations at each charge, in r²SCAN at the searches' cutoff, in our DFT code (126 atoms): 145 s on 4 vCPUs (AMD EPYC 9755).", "the free atom in r²SCAN, in our DFT code (1 atoms): 441 s on 8 vCPUs (AMD EPYC).", "the free atom in r²SCAN+rVV10, in our DFT code (1 atoms): 303 s on 8 vCPUs (AMD EPYC).", "the free atom in PBEsol, in our DFT code (1 atoms): 15 s on 8 vCPUs (AMD EPYC).", "the free atom in HSE06, in our DFT code (1 atoms): 33 s on 8 vCPUs (AMD EPYC).", "the free atom in DD-PBE0, in our DFT code (1 atoms): 84 s on 8 vCPUs (AMD EPYC).", "the guest's own crystal, relaxed in r²SCAN, in our DFT code (1 atoms): 53 s on 8 vCPUs (AMD EPYC).", "the guest's own crystal, relaxed in r²SCAN+rVV10, in our DFT code (1 atoms): 241 s on 8 vCPUs (AMD EPYC).", "the guest's own crystal, relaxed in PBEsol, in our DFT code (1 atoms): 17 s on 8 vCPUs (AMD EPYC)."]}